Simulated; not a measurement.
{"formula": "SrCuSn3", "space_group": "I4mm", "property": "plasma frequency and Fermi velocity", "method": {"name": "r²SCAN", "program": "The DFT code and BoltzTraP2 26.3.1", "known_error": "In our tests on 28 metals, its plasma frequencies missed the measured ones by 13% in the median and were mostly too high, most of all in the magnets Fe and FeSn, at 1.7 and 2.6 times the measured."}, "notes": ["BoltzTraP2 interpolated the bands from 380 irreducible k-points. The sums over the Fermi surface are at 300 K, without spin–orbit coupling. The plasma frequency is Drude's, unscreened. All electrons are taken to have one mean free path λ, which isn't calculated. Correlations that make electrons heavier are left out.", "The remaining notes are on the crystal's structure and ground state.", "r²SCAN puts grey tin, the reference for Sn, about 0.1 eV per atom too far below white tin, the metal (against the real difference in Mehl et al., arXiv:2010.07168). So a metal's formation energy can be about 0.1 eV too high for each Sn atom, as our fit to measured intermetallics also finds, with a wide scatter. That changes its energy above the hull only where elemental Sn is a competing phase."], "values": {"plasma_frequency_eV": 5.08, "rms_fermi_velocity_1e5_m_per_s": 10.1, "resistivity_times_mean_free_path_1e-16_ohm_m2": 21.1, "lowest_plasma_frequency_eV": 2.22, "highest_plasma_frequency_eV": 6.02, "resistivity_times_mean_free_path_along_best_axis_1e-16_ohm_m2": 15.6, "resistivity_times_mean_free_path_along_worst_axis_1e-16_ohm_m2": 70.1}, "structure": {"cell": {"a": 4.873, "c": 10.909}, "sites": [["Sr", "2a", 0, 0, 0], ["Cu", "2a", 0, 0, 0.3496], ["Sn", "2a", 0, 0, 0.5852], ["Sn", "4b", 0, 0.5, 0.25]], "relaxed_in": "r²SCAN", "starting_structure": "a calculated one from the Open Quantum Materials Database"}, "ground_state": {"method": "r²SCAN", "program": "dft", "energy_above_hull_meV_per_atom": 36, "magnetic_order": "none"}, "notes_on_the_results": {"notes": ["The plasma frequency is 6.02 eV in the ab plane and 2.22 along c, with a root mean square of 5.08. On their own k-mesh, these sums have 0.25 states per eV and atom at the Fermi level.", "The resistivity times λ is 15.6 × 10⁻¹⁶ Ω m² in the ab plane and 70.1 along c, with a harmonic mean of 21.1.", "The remaining notes are on the crystal's structure and ground state.", "Another structure of this formula, one from Alexandria in space group Cmcm, lies 27 meV per atom below the crystal."]}, "run_times": {"this_property": ["r²SCAN single point with band energies, 4 runs (5 atoms, 400 k-points): from 16 s (bands at 66 k-points) to 41 s (bands at 320 k-points) on 4 vCPUs, summing to 2.0 min.", "r²SCAN single point with band energies (5 atoms, 400 k-points, bands at 380 k-points): 14 s on 16 vCPUs (AMD EPYC).", "BoltzTraP2, band interpolation and Boltzmann transport, 3 runs (5 atoms, 5 bands): from 12 s (153 irreducible k-points) to 17 s (380 irreducible k-points) on 4 vCPUs (Intel Xeon), summing to 43 s.", "Together these used 15 vCPU-minutes."]}}